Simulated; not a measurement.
{"formula": "RbTlAgF3", "space_group": "P2_1/m", "property": "relaxed structure and formation energy", "method": {"name": "r²SCAN", "program": "our DFT code", "known_error": "On oxides and halides in our tests, it missed measured formation enthalpies by 0.07 eV per atom and volumes by 1% on average. Its competing phases and elements may have used any of our builds. Put on one zero, their energies agreed within 0.13 meV per atom in nine of ten, but about one magnetic run in fifty ended in another state."}, "notes": ["A learned potential took the relaxation's first steps, and DFT finished it. No distortion of lower symmetry was looked for, except any that an order of spins or orbitals brings, so the crystal may be unstable against one.", "The values with spin–orbit coupling rest on a further run, with no atom moved. All the others leave it out. In our tests on six compounds, our DFT code and VASP differed by 0.01 eV per atom on average in the coupling's effect on the formation energy.", "The hull is built from a list of measured and predicted phases of these elements, in the same method. Most of those were relaxed by a learned potential and then loosely by DFT, which in a few left the potential's cell as it was.", "In our tests the cohesive energies of 22 transition metals missed by 0.4 eV per atom on average, and a compound carries its elements' errors in proportion.", "Without spin–orbit coupling, which lowers free atoms of Tl, Pb, Bi and Po, the cohesive energy is too high.", "A label such as F1 counts that element's sites, in the structure's order.", "The formation energy is relative to bcc Rb, hcp Tl, fcc Ag and F₂ molecules.", "Our list of phases has no other structure of this formula, so none was compared.", "r²SCAN puts Cu's and Ag's filled d levels too high, so such a compound's gap is typically 1 to 2 eV too narrow, and can close."], "structure": {"cell": {"a": 7.879, "b": 3.558, "c": 8.118, "beta": 106.61}, "sites": [["Rb", "2e", 0.0458, 0.25, 0.2657], ["Tl", "2e", 0.5846, 0.25, 0.3163], ["Ag", "2e", 0.6248, 0.25, 0.9714], ["F", "2e", 0.1823, 0.25, 0.9907], ["F", "2e", 0.1928, 0.25, 0.613], ["F", "2e", 0.642, 0.25, 0.6081]], "relaxed_in": "r²SCAN", "before_relaxation": {"source": "a calculated one from the Alexandria database", "space_group": "P2_1/m", "cell": {"a": 8.056, "b": 3.635, "c": 8.239, "beta": 106.77}, "sites": [["Rb", "2e", 0.0477, 0.25, 0.2662], ["Tl", "2e", 0.5867, 0.25, 0.3187], ["Ag", "2e", 0.6238, 0.25, 0.9723], ["F", "2e", 0.1865, 0.25, 0.9939], ["F", "2e", 0.1927, 0.25, 0.6136], ["F", "2e", 0.6427, 0.25, 0.6112]]}}, "values": {"formation_energy_eV_per_atom": -1.985, "energy_above_hull_meV_per_atom": 48, "cohesive_energy_eV_per_atom": 3.37, "band_gap_eV": 1.69, "gap_is_direct": false, "least_direct_gap_eV": 2.31, "density_g_per_cm3": 6.92, "volume_Å3_per_atom": 18.18, "magnetic_order": "none", "formation_energy_with_spin_orbit_eV_per_atom": -1.963, "band_gap_with_spin_orbit_eV": 1.66, "least_direct_gap_with_spin_orbit_eV": 2.28, "dimensions_of_bonding": 3, "is_polar": false, "nearest_neighbours_Å": {"Tl–F": 2.28, "Ag–F": 2.3, "Rb–F": 2.72}, "neighbours": {"Rb": "8 F at 2.72 to 2.97 Å", "Tl": "5 F (1 at 2.28, 2 at 2.45 and 2 at 2.71 Å) and 3 Ag (1 at 2.91 and 2 at 3.02 Å)", "Ag": "2 F at 2.30 Å (101° apart), 2 Ag at 2.79 Å and 3 Tl (1 at 2.91 and 2 at 3.02 Å)", "F1": "2 Ag at 2.30 Å (101° apart) and 3 Rb (1 at 2.74 and 2 at 2.93 Å)", "F2": "2 Tl at 2.45 Å (93° apart) and 3 Rb (1 at 2.72 and 2 at 2.95 Å)", "F3": "3 Tl (1 at 2.28 and 2 at 2.71 Å) and 2 Rb at 2.97 Å"}, "shortest_distances_of_other_pairs_Å": {"Rb–Ag": 3.49, "Rb–Rb": 3.56, "Tl–Tl": 3.56, "Rb–Tl": 3.77}, "lowest_mixture_of_other_formulas": [{"formula": "Rb3TlF6", "space_group": "P2_1/c", "share_of_atoms": 0.556, "formation_energy_eV_per_atom": -2.653, "structure_is_by_analogy": true}, {"formula": "TlF", "space_group": "Pbcm", "share_of_atoms": 0.222, "formation_energy_eV_per_atom": -1.882, "structure_is_from": "the Materials Project"}, {"formula": "Ag2F", "space_group": "P-3m1", "share_of_atoms": 0.167, "formation_energy_eV_per_atom": -0.847, "structure_is_from": "the Materials Project"}, {"formula": "Ag", "share_of_atoms": 0.056}], "energy_above_that_mixture_meV_per_atom": 48}, "notes_on_the_results": {"notes": ["Through its 5 F, Tl shares edges with 4 Tl. That count leaves out Rb and Ag.", "No moments survive from a start with parallel spins.", "The band gap is indirect, from a point near k = (0.11, 0.46, 0) to Γ. The least direct gap lies at Γ. Here k is in the reciprocal axes of the conventional cell."]}, "run_times": {"relaxation_and_ground_state": ["The learned potential PET-MAD, first guess at the structure, which DFT may not use (12 atoms): 15 s on 4 vCPUs (AMD EPYC).", "Our DFT code, r²SCAN single point, 3 runs (12 atoms): from 3 s (24 k-points) to 11 s (180 k-points) on 4 vCPUs (AMD EPYC), summing to 22 s.", "Our DFT code, r²SCAN relaxation (12 atoms, 48 k-points, 6 steps): 8 s on 4 vCPUs (AMD EPYC).", "Our DFT code, r²SCAN single point with band energies (12 atoms, 48 k-points, bands at 109 k-points): 10 s on 16 vCPUs (Intel Xeon).", "Our DFT code, r²SCAN single point with band energies (12 atoms, 48 k-points, bands at 39 k-points): 7 s on 4 vCPUs (AMD EPYC).", "Our DFT code, r²SCAN+SOC single point with band energies (12 atoms, 24 k-points, bands at 15 k-points): 9 s on 16 vCPUs (Intel Xeon).", "Together these used 8.5 vCPU-minutes."]}}